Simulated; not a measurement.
{"formula": "Y6FeSi2S14", "space_group": "P3", "property": "surface energy and band edges", "of": {"face": "(0 1 -1 1)", "terminations": ["S (out of YS), with half a plane of S at 0.77 Å, Y at 1.22 Å, SiS at 1.75 Å, 2 S at 2.05 Å, YS at 2.17 Å, S at 2.34 Å, Si at 2.51 Å, YS at 3.52 Å, S at 3.61 Å, YFeS3 at 3.92 Å, Y at 4.20 Å, YS at 4.69 Å and 2 S at 5.49 Å beneath it as cut", "S, with half a plane of S at 0.27 Å, Y (out of YS) at 1.11 Å and Y at 1.56 Å beneath it as cut"]}, "method": {"name": "r²SCAN on a slab", "program": "dft"}, "notes": ["The cut isn't flat, but goes round some atoms.", "The cut breaks 16.9 Y–S (2.69 to 3.25 Å) bonds per nm², for the two new faces together.", "The slab's two sides differ, so its energy and stress are their means, and any pair of numbers is in the order of the terminations.", "The slab is bare and stoichiometric. A learned potential (PET-OMat) chose its cut.", "The remaining notes are on the crystal's structure and ground state.", "r²SCAN can choose the wrong magnetic order, or give one to a crystal that really has none."], "caution": "Some of these results are doubtful; see the notes after them.", "values": {"mean_surface_energy_J_per_m2": null, "ionisation_energy_eV": null, "electron_affinity_eV": null}, "structure": {"cell": {"a": 9.82, "c": 5.695}, "sites": [["Y", "3d", 0.1311, 0.358, 0], ["Y", "3d", 0.356, 0.2253, 0.4982], ["Fe", "1a", 0, 0, 0.7859], ["Si", "1b", "1/3", "2/3", 0.4159], ["Si", "1c", "2/3", "1/3", 0.9094], ["S", "1b", "1/3", "2/3", 0.7841], ["S", "1c", "2/3", "1/3", 0.278], ["S", "3d", 0.0927, 0.2463, 0.5449], ["S", "3d", 0.1057, 0.5832, 0.2678], ["S", "3d", 0.2478, 0.1568, 0.0244], ["S", "3d", 0.5233, 0.1057, 0.7617]], "relaxed_in": "r²SCAN", "starting_structure": "a calculated one from the Materials Project", "slab": {"atoms": 138, "thickness_A": 28.4, "surface_cell": {"a": 9.86, "b": 11.35, "gamma": 64.1}}}, "ground_state": {"method": "r²SCAN", "program": "dft", "energy_above_hull_meV_per_atom": 0, "magnetic_order": "antiferromagnetic", "kind_of_order_is_decided_in_this_method": false}, "notes_on_the_results": {"notes": ["As cut, the slab has an electric field inside, from a polar cut or from charge that passes between its sides, and it wasn't relaxed. Another termination of this face needn't have one. Such a field tilts a slab's levels, and makes its energy depend on its thickness. So its figures are unreliable, and none is given as a value.", "The remaining notes are on the crystal's structure and ground state.", "The magnetic order is undecided, since the lowest states are too close to rank with confidence.", "A distortion to a lower symmetry strains the crystal by up to 0.4% and shifts atoms by up to 0.04 Å, which is averaged out in the structure that is given.", "Without a U, the gap in r²SCAN of a compound with moments on an open d shell can be several times too narrow."], "on_the_method": {"known_error": "None applies, since it gives no value."}}, "run_times": {"this_property": ["The learned potential PET-OMat, first guess at the structure, which DFT may not use (46 atoms): 9 s on 4 vCPUs (AMD EPYC).", "The learned potential PET-OMat, screening and relaxations of candidate slabs, 7 runs: from 14 s (at most 96 atoms) to 4.8 min (at most 200 atoms, 1 face) on 16 vCPUs, summing to 17 min.", "r²SCAN single point, 24 runs (spin-polarised): from 61 s (46 atoms, 40 k-points) to 27 min (138 atoms, 9 k-points, cell with vacuum) on 16 vCPUs, summing to 4.4 h.", "r²SCAN single point, 11 runs (spin-polarised, cell with vacuum): from 18 min (138 atoms, 24 k-points) to 64 min (276 atoms, 12 k-points) on 32 vCPUs (Intel Xeon), summing to 6.1 h.", "r²SCAN relaxation in a fixed cell, 4 runs (4 k-points, spin-polarised, cell with vacuum): from 4.6 min (92 atoms, 7 steps) to 12 min (138 atoms, 6 steps) on 16 vCPUs (Intel Xeon), summing to 29 min.", "r²SCAN single point with band energies, 4 runs (spin-polarised): from 78 s (46 atoms, 12 k-points, bands at 1 k-point) to 21 min (138 atoms, 9 k-points, bands at 14 k-points, cell with vacuum) on 16 vCPUs (Intel Xeon), summing to 42 min.", "HSE06 single point with band energies (46 atoms, 8 k-points, bands at 1 k-point, spin-polarised): 2.5 min on 32 vCPUs (Intel Xeon).", "HSE06 single point (92 atoms, 4 k-points, spin-polarised, cell with vacuum): 27 min on 16 vCPUs (Intel Xeon).", "HSE06 single point (92 atoms, 4 k-points, spin-polarised, cell with vacuum): 9.6 min on 32 vCPUs (Intel Xeon).", "Together these used 302 vCPU-hours.", "These runs were for 10 cuts of its faces together."]}}